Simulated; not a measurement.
{"title": "The resistivity that dilute Se adds to Mo", "method": "Plane-wave PAW DFT in our DFT code, at 570 eV with a Fermi–Dirac smearing of 0.1 eV. In a small cell of 64 sites, r²SCAN relaxed each defect from one or more shaken starts with no symmetry, and the lowest end was searched for lower electronic and magnetic states in each functional but LAK, which is run without spin, and only where r²SCAN finds no moment. A moment that gains under 0.01 eV is dropped. That form, and up to two within 0.2 eV of it, were then relaxed with their symmetry held in a large cell of 216 sites at the crystal's own lattice, which chose between them. The resistivity is that of a lone defect in the infinite metal, to all orders in the large cell's self-consistent potential (on 4×4×4 k-points), and is averaged over its equivalent sites and orientations. One at.% is one defect for each 100 of the crystal's atoms. PBEsol, RPBE and LAK take the same structure, scaled to their own volume of the crystal. It's the cold, dilute limit, with no phonons, clusters or Kondo effect, and with no spin–orbit coupling unless that is named.", "our tests": "In our r²SCAN tests on about ten symmetric defects in six good metals, a denser mesh or a smearing of 0.04 eV changed the resistivity by at most 2%, and a cell of half the size by at most 4% (or 5% for one very weak scatterer). On 28 impurities' places, about twice as many fresh starts of the same kinds found nothing lower by more than about 0.01 eV, but other kinds of start often did. The functionals' spread is no bound on the error. Where H, B, C, N, O, F, P, S, Cl or Ar stands for a host atom, it was also searched from farther off that site. That found a lower form or pair at about one site in five, as their records say. Other guests had that search only in a few roomy hosts. About 600 of the searched sites also had a wider search in VASP, which led to a still lower form or pair at about 4% of them, so some of the rest probably have one too.", "lab check": "This method passed its lab check on elemental metals. The main method differed from the measured residual resistivities of 67 solutes and vacancies, in 12 elemental metals, by 30% on average, where our limit for passing is 35%. The 6 vacancies were off by a factor of 1.6 on average (5 too high), and the 12 solutes in cobalt by a factor of 1.6 on average (11 too low). The worst was a magnetic solute, too low by a factor of 4.9 in r²SCAN, but within a quarter in three other functionals. The main method differed from 6 less certain values, among them Ru's only two, by a factor of 2.3 on average. We found no measurement for Rh, Ir or a compound.", "host": {"formula": "Mo", "structure": "bcc", "space group": "Im-3m (229)", "a, b and c in r²SCAN, Å": [3.151, 3.151, 3.151]}, "defects": [{"defect": "Se on the Mo site", "the added resistivity in the dilute limit, in µΩ·cm per at.%, as a mean over directions": {"r²SCAN": 8.12, "PBEsol": 7.51, "RPBE": 8.09, "LAK": 9.01}, "the methods' range, as % of their mean": 18, "that resistivity from the small cell, in r²SCAN": {"relaxed": 8.12, "with the host's atoms left on their sites": 7.89}, "the relaxed defect, in r²SCAN": {"nearest atoms' distances from it, Å (and those of their sites in the perfect crystal)": ["8 Mo at 2.74 (2.73)", "6 Mo at 3.18 (3.15)"], "largest move of a host atom, Å": 0.03, "swelling of the crystal at a fixed number of sites, Å³, from the stress": -0.6, "Bader charge, e": -0.88}, "search": {"starts": 1}}], "series": ["The resistivity of Se in place of an atom in conductors for wiring", "The resistivity of foreign atoms on the Mo site of Mo"], "structures, in r²SCAN": {"crystal": {"primitive vectors, Å": [[-1.5755, 1.5755, 1.5755], [1.5755, -1.5755, 1.5755], [1.5755, 1.5755, -1.5755]], "atoms, Å": ["Mo 0 0 0"], "supercell, in primitive vectors": [[6, 0, 0], [0, 6, 0], [0, 0, 6]]}, "Se on the Mo site": {"place in the crystal, Å": [0.0, 0.0, 0.0], "nearest atoms, from there": ["Se 0 0 0", "Mo 1.584 1.584 -1.584", "Mo -1.584 -1.584 1.584", "Mo 1.584 -1.584 1.584", "Mo -1.584 1.584 -1.584", "Mo -1.584 1.584 1.584", "Mo 1.584 1.584 1.584", "Mo 1.584 -1.584 -1.584", "Mo -1.584 -1.584 -1.584", "Mo 3.177 0 0", "Mo -3.177 0 0", "Mo 0 3.177 0", "Mo 0 0 3.177", "Mo 0 -3.177 0", "Mo 0 0 -3.177", "Mo 0 -3.152 3.152", "Mo 0 3.152 -3.152", "Mo -3.152 0 3.152", "Mo 3.152 3.152 0", "Mo 3.152 0 3.152", "Mo -3.152 3.152 0", "Mo 0 3.152 3.152", "Mo 0 -3.152 -3.152", "Mo 3.152 0 -3.152", "Mo 3.152 -3.152 0", "Mo -3.152 0 -3.152", "Mo -3.152 -3.152 0"]}}, "run_times": ["r²SCAN relaxation of the perfect crystal in our DFT code (1 atoms): 5 s on 8 vCPUs (AMD EPYC).", "r²SCAN relaxations from several starts, without symmetry, in our DFT code (64 atoms): 791 s on 16 vCPUs (AMD EPYC).", "r²SCAN search for lower electronic states in our DFT code (64 atoms): 669 s on 16 vCPUs (AMD EPYC).", "PBEsol stresses of the perfect crystal, for its volume, in our DFT code (1 atoms): 10 s on 8 vCPUs (AMD EPYC).", "PBEsol search for lower electronic states in our DFT code (64 atoms): 470 s on 16 vCPUs (Intel Xeon Platinum 8259CL).", "RPBE stresses of the perfect crystal, for its volume, in our DFT code (1 atoms): 6 s on 8 vCPUs (AMD EPYC).", "RPBE search for lower electronic states in our DFT code (64 atoms): 542 s on 16 vCPUs (AMD EPYC 9755).", "r²SCAN relaxation in our DFT code (216 atoms): 271 s on 16 vCPUs (AMD EPYC).", "r²SCAN residual resistivity in our DFT code, 3 runs (64 to 216 atoms): 71 to 719 s each on 16 vCPUs (Intel Xeon 6975P-C).", "PBEsol residual resistivity in our DFT code (216 atoms): 599 s on 16 vCPUs (Intel Xeon 6975P-C).", "RPBE residual resistivity in our DFT code, in which at least one calculation stopped for want of memory: 305 s on 16 vCPUs (AMD EPYC).", "RPBE residual resistivity in our DFT code (216 atoms): 25 s on one H100.", "LAK stresses of the perfect crystal, for its volume, in our DFT code (1 atoms): 7 s on 8 vCPUs (AMD EPYC).", "LAK residual resistivity in our DFT code, in which at least one calculation stopped for want of memory: 150 s on 16 vCPUs (AMD EPYC).", "LAK residual resistivity in our DFT code (216 atoms): 29 s on one H100.", "r²SCAN single point on the perfect supercell in our DFT code, 2 runs (64 to 216 atoms): 11 to 58 s each on 16 vCPUs (AMD EPYC).", "PBEsol single point on the perfect supercell in our DFT code (216 atoms): 51 s on 16 vCPUs (AMD EPYC).", "RPBE single point on the perfect supercell in our DFT code (216 atoms): 58 s on 16 vCPUs (AMD EPYC).", "r²SCAN stresses of the perfect crystal, for its volume, in our DFT code (1 atoms): 6 s on 8 vCPUs (AMD EPYC)."]}